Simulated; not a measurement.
{"formula": "WMoRu6", "space_group": "P-6m2", "property": "relaxed structure and formation energy", "method": {"name": "r²SCAN", "program": "dft", "known_error": "On alloys and other crystals with few anions or none in our tests, it missed measured formation enthalpies by 0.05 eV per atom and volumes by 1.5% on average. Its competing phases and elements may have used any of our builds. Put on one zero, their energies agreed within 0.13 meV per atom in nine of ten, but about one magnetic run in fifty ended in another state."}, "notes": ["A learned potential took the relaxation's first steps, and DFT finished it. No distortion of lower symmetry was looked for, except any that an order of spins or orbitals brings, so the crystal may be unstable against one.", "The values with spin–orbit coupling rest on a further run, with no atom moved. All the others leave it out.", "The hull is built from a list of measured and predicted phases of these elements, in the same method. Most of those were relaxed by a learned potential and then loosely by DFT, which in a few left the potential's cell as it was.", "In our tests the cohesive energies of 22 transition metals missed by 0.4 eV per atom on average, and a compound carries its elements' errors in proportion.", "The states at the Fermi level are averaged over about 0.1 eV.", "A label such as Ru1 counts that element's sites, in the structure's order.", "The formation energy is relative to bcc W, bcc Mo and hcp Ru.", "Our list of phases has no other structure of this formula, so none was compared."], "structure": {"cell": {"a": 5.466, "c": 4.331}, "sites": [["W", "1a", 0, 0, 0], ["Mo", "1d", "1/3", "2/3", 0.5], ["Ru", "3j", 0.4996, 0.5004, 0], ["Ru", "3k", 0.8331, 0.1669, 0.5]], "relaxed_in": "r²SCAN", "before_relaxation": {"source": "a calculated one from the Open Quantum Materials Database", "space_group": "P-6m2", "cell": {"a": 5.505, "c": 4.366}, "sites": [["W", "1a", 0, 0, 0], ["Mo", "1d", "1/3", "2/3", 0.5], ["Ru", "3j", 0.5, 0.5, 0], ["Ru", "3k", 0.8329, 0.1671, 0.5]]}}, "values": {"formation_energy_eV_per_atom": -0.051, "energy_above_hull_meV_per_atom": 0, "cohesive_energy_eV_per_atom": 6.47, "band_gap_eV": 0.0, "states_at_fermi_level_per_eV_per_atom": 0.99, "unenhanced_sommerfeld_coefficient_mJ_per_K2_per_mol_of_atoms": 2.33, "density_g_per_cm3": 13.13, "volume_Å3_per_atom": 14.01, "magnetic_order": "none", "formation_energy_with_spin_orbit_eV_per_atom": -0.048, "band_gap_with_spin_orbit_eV": 0.0, "states_at_fermi_level_with_spin_orbit_per_eV_per_atom": 1.0, "dimensions_of_bonding": 3, "is_polar": false, "nearest_neighbours_Å": {"Mo–Ru": 2.68, "Ru–Ru": 2.68, "W–Ru": 2.68}, "neighbours": {"W": "12 Ru (6 at 2.68 and 6 at 2.73 Å) [anticuboctahedron]", "Mo": "12 Ru (6 at 2.68 and 6 at 2.73 Å) [anticuboctahedron]", "Ru1": "2 Mo at 2.68 Å, 8 Ru (4 at 2.68, 2 at 2.73 and 2 at 2.74 Å) and 2 W at 2.73 Å [anticuboctahedron]", "Ru2": "8 Ru (4 at 2.68, 2 at 2.73 and 2 at 2.74 Å), 2 W at 2.68 Å and 2 Mo at 2.73 Å [anticuboctahedron]"}, "shortest_distances_of_other_pairs_Å": {"W–Mo": 3.83}, "lowest_mixture_of_other_formulas": [{"formula": "MoRu3", "space_group": "P6_3/mmc", "share_of_atoms": 0.5, "formation_energy_eV_per_atom": -0.05, "structure_is_from": "the Materials Project"}, {"formula": "WRu3", "space_group": "P6_3/mmc", "share_of_atoms": 0.5, "formation_energy_eV_per_atom": -0.051, "structure_is_from": "the Materials Project"}], "energy_above_that_mixture_meV_per_atom": 0}, "notes_on_the_results": {"notes": ["The relaxed crystal is itself among the listed phases, one from OQMD.", "No lower state came from starting with parallel or opposed spins."]}, "run_times": {"relaxation_and_ground_state": ["The learned potential PET-MAD, first guess at the structure, which DFT may not use (8 atoms): 15 s on 4 vCPUs (AMD EPYC).", "r²SCAN single point, 17 runs (8 atoms): from 9 s (392 k-points, light settings) to 30 s (392 k-points, spin-polarised, light settings) on 4 vCPUs (AMD EPYC), summing to 4.8 min.", "r²SCAN single point, 2 runs (16 atoms, spin-polarised, light settings): 16 s (196 k-points) and 26 s (192 k-points) on 16 vCPUs (AMD EPYC).", "r²SCAN relaxation (8 atoms, 441 k-points, 5 steps): 14 s on 4 vCPUs (AMD EPYC).", "r²SCAN relaxation (8 atoms, 972 k-points, 4 steps): 11 s on 16 vCPUs (AMD EPYC).", "r²SCAN single point with band energies (8 atoms, 441 k-points, bands at 166 k-points): 24 s on 4 vCPUs (AMD EPYC).", "r²SCAN single point with density of states (8 atoms, 189 k-points, 1,512-point k-mesh for the density of states): 17 s on 4 vCPUs (AMD EPYC).", "r²SCAN+SOC single point with density of states (8 atoms, 189 k-points, 1,512-point k-mesh for the density of states): 16 s on 16 vCPUs (AMD EPYC).", "Together these used 42 vCPU-minutes."]}}